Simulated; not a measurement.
{"formula": "YbMoO4Cl", "space_group": "P-1", "property": "Raman spectrum", "method": {"name": "harmonic modes at Γ, from force constants by displacements in r²SCAN", "program": "The DFT code, with our own scripts for the modes and their symmetries", "known_error": "In our tests on 11 magnets with a gap, ten of them with a U, half of 62 measured Raman lines were met within 1.2%, and nine in ten within 3.8%."}, "notes": ["Only a few kinds of bond are examined in naming a mode's motion, so it may also stretch others.", "Scattering by magnons is left out.", "The values leave out spin–orbit coupling.", "The remaining notes are on the crystal's structure and ground state.", "r²SCAN binds trivalent Yb too weakly, by about 0.6 eV for each Yb atom beyond its usual error, and divalent YbCl₂ by 0.4, in our tests against measurement. It also puts Yb's filled 4f levels too high, which narrows the gap of a compound of divalent Yb or closes it.", "Beside the open 4f shell of trivalent Ce, Eu or Yb, the gap in r²SCAN usually opens at the 4f levels, and was 4 to 8 times too narrow in our tests on five oxides.", "r²SCAN can choose the wrong magnetic order, or give one to a crystal that really has none."], "caution": "Some of these results are doubtful; see the notes after them.", "structure": {"cell": {"a": 5.9, "b": 6.506, "c": 6.856, "alpha": 73.89, "beta": 77.69, "gamma": 70.92}, "sites": [["Yb", "2i", 0.2424, 0.2006, 0.3657], ["Mo", "2i", 0.3815, 0.356, 0.7643], ["O", "2i", 0.0944, 0.5201, 0.6989], ["O", "2i", 0.3608, 0.251, 0.0292], ["O", "2i", 0.4197, 0.4775, 0.3077], ["O", "2i", 0.475, 0.1312, 0.63], ["Cl", "2i", 0.0007, 0.9652, 0.2716]], "relaxed_in": "r²SCAN", "starting_structure": "a calculated one from the Materials Project"}, "values": {"lines_allowed_by_symmetry": 21, "strongest_line_cm-1": null, "strongest_line_percent_of_area": null, "strongest_line_efficiency_1e-9_per_cm_per_sr": null, "total_efficiency_1e-9_per_cm_per_sr": null, "lines": [{"frequency_cm-1": 64, "symmetry": "Ag", "kinetic_energy_and_motion": "Cl 38%, Yb 36%, O 20%"}, {"frequency_cm-1": 85, "symmetry": "Ag", "kinetic_energy_and_motion": "O 38%, Yb 32%, Cl 25%"}, {"frequency_cm-1": 88, "symmetry": "Ag", "kinetic_energy_and_motion": "O 39%, Mo 36%, Yb 24%"}, {"frequency_cm-1": 97, "symmetry": "Ag", "kinetic_energy_and_motion": "Yb 47%, O 21%, Cl 18%"}, {"frequency_cm-1": 106, "symmetry": "Ag", "kinetic_energy_and_motion": "O 31%, Yb 30%, Mo 20%"}, {"frequency_cm-1": 115, "symmetry": "Ag", "kinetic_energy_and_motion": "Yb 41%, O 33%, Mo 19%"}, {"frequency_cm-1": 148, "symmetry": "Ag", "kinetic_energy_and_motion": "O 45%, Yb 34%, Mo 16%"}, {"frequency_cm-1": 184, "symmetry": "Ag", "kinetic_energy_and_motion": "Mo 34%, O 24%, Yb 23%"}, {"frequency_cm-1": 201, "symmetry": "Ag", "kinetic_energy_and_motion": "Cl 46%, O 30%"}, {"frequency_cm-1": 217, "symmetry": "Ag", "kinetic_energy_and_motion": "Cl 53%, O 38%"}, {"frequency_cm-1": 232, "symmetry": "Ag", "kinetic_energy_and_motion": "O 44%, Cl 29%, Mo 20%"}, {"frequency_cm-1": 236, "symmetry": "Ag", "kinetic_energy_and_motion": "O 44%, Mo 26%, Cl 24%"}, {"frequency_cm-1": 296, "symmetry": "Ag", "kinetic_energy_and_motion": "O 89%; bends MoO₄ groups"}, {"frequency_cm-1": 318, "symmetry": "Ag", "kinetic_energy_and_motion": "O 95%; bends MoO₄ groups"}, {"frequency_cm-1": 341, "symmetry": "Ag", "kinetic_energy_and_motion": "O 87%; bends MoO₄ groups"}, {"frequency_cm-1": 368, "symmetry": "Ag", "kinetic_energy_and_motion": "O 92%; bends MoO₄ groups"}, {"frequency_cm-1": 410, "symmetry": "Ag", "kinetic_energy_and_motion": "O 92%; bends MoO₄ groups"}, {"frequency_cm-1": 784, "symmetry": "Ag", "kinetic_energy_and_motion": "O 82%, Mo 18%; stretches Mo–O antisymmetrically"}, {"frequency_cm-1": 831, "symmetry": "Ag", "kinetic_energy_and_motion": "O 80%, Mo 20%; stretches Mo–O antisymmetrically"}, {"frequency_cm-1": 858, "symmetry": "Ag", "kinetic_energy_and_motion": "O 79%, Mo 21%; stretches Mo–O antisymmetrically"}, {"frequency_cm-1": 963, "symmetry": "Ag", "kinetic_energy_and_motion": "O 99%; stretches Mo–O symmetrically"}], "optical_modes_by_where_symmetry_allows_them": {"Raman": "21Ag", "infrared": "18Au"}}, "ground_state": {"method": "r²SCAN", "program": "dft", "energy_above_hull_meV_per_atom": 0, "magnetic_order": "ferromagnetic", "kind_of_order_is_decided_in_this_method": false}, "notes_on_the_results": {"notes": ["The lines' areas aren't calculated. The DFT code gives a magnet's only in a GGA, and in PBEsol without a U this one has no gap, or almost none.", "Its harmonic spectrum, by frozen waves, isn't settled, since shifts of the atoms by about 0.003 Å changed the energy or the moments by more than harmonic forces allow. So its stability isn't known, and the same may have spoilt the numbers here.", "The remaining notes are on the crystal's structure and ground state.", "The crystal's relaxation began in space group C2/m with 14 atoms in the primitive cell, and didn't keep that symmetry.", "Learned potentials relaxed some other structures of this formula and put them higher, and DFT didn't calculate them, so one may still be lower.", "The magnetic order is undecided, since the lowest states are too close to rank with confidence."]}, "run_times": {"this_property": ["r²SCAN finite-difference Γ-point phonons with their ground state (14 atoms, 175 k-points, spin-polarised): 54 min on 16 vCPUs (AMD EPYC).", "PBEsol single point (14 atoms, 48 k-points, spin-polarised): 25 s on 4 vCPUs (Intel Xeon).", "Together these used 14 vCPU-hours."]}}